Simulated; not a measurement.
{"formula": "BaPb(BO3)2", "space_group": "R-3", "property": "effective masses", "method": {"name": "r²SCAN without spin–orbit coupling or phonons, as the bare bands' conductivity masses, averaged over each edge's carriers at 300 K", "program": "The DFT code and BoltzTraP2 26.3.1", "known_error": "We have no test on bands as narrow as its holes', whose masses depend strongly on the functional, and whose real carriers often hop as small polarons, while in our tests the electrons' masses of 12 semiconductors were 8% off HSE06's."}, "notes": ["A carrier's mass is the harmonic mean over directions.", "The distance to the next band is the least at one k-point, among the states within 0.1 eV of the edge.", "Coordinates of k are in the reciprocal axes of the conventional cell.", "The remaining notes are on the crystal's structure and ground state.", "The gap in r²SCAN is typically 20 to 30% too narrow, by our tests."], "values": {"electron_mass_mₑ": 0.97, "electron_masses_by_direction_mₑ": {"in the ab plane": 0.72, "along c": 3.3}, "electron_density_of_states_mass_mₑ": 1.1, "effective_density_of_conduction_states_at_300_K_per_cm3": 2.8e+19, "conduction_bottom_at": "Γ", "distance_to_the_next_conduction_band_eV": 3.73, "hole_mass_mₑ": 4.2, "hole_masses_by_direction_mₑ": {"in the ab plane": 3.4, "along c": 7.5}, "hole_density_of_states_mass_mₑ": 8.7, "effective_density_of_valence_states_at_300_K_per_cm3": 6.4e+20, "valence_top_at": "zone-boundary point k = (0.5, 0, 0.5)", "distance_to_the_next_valence_band_eV": 0.11}, "structure": {"cell": {"a": 5.111, "c": 18.206}, "sites": [["Ba", "3a", 0, 0, 0], ["Pb", "3b", 0, 0, 0.5], ["B", "6c", 0, 0, 0.2329], ["O", "18f", 0.0438, 0.2883, 0.2369]], "relaxed_in": "r²SCAN", "starting_structure": "a calculated one, made by putting other elements into a structure from the Materials Project or the Crystallography Open Database and relaxing it with the learned potential PET-OMat"}, "ground_state": {"method": "r²SCAN", "program": "dft", "energy_above_hull_meV_per_atom": 0, "magnetic_order": "none"}, "run_times": {"this_property": ["r²SCAN single point with band energies, 2 runs (10 atoms, 81 k-points): 9 s (bands at 78 k-points) and 9 s (bands at 65 k-points) on 4 vCPUs (AMD EPYC).", "r²SCAN single point with band energies, 3 runs (10 atoms, 81 k-points): from 6 s (bands at 299 k-points) to 13 s (bands at 320 k-points) on 16 vCPUs, summing to 30 s.", "BoltzTraP2, band interpolation and Boltzmann transport (10 atoms, 3 bands, 402 irreducible k-points): 8 s on 4 vCPUs (Intel Xeon).", "Together these used 9.7 vCPU-minutes."]}}